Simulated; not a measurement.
{"formula": "BaMg6Sn6", "space_group": "Immm", "property": "relaxed structure and formation energy", "method": {"name": "r²SCAN", "program": "dft", "known_error": "On alloys and other crystals with few anions or none in our tests, it missed measured formation enthalpies by 0.05 eV per atom and volumes by 1.5% on average. Its competing phases and elements may have used any of our builds. Put on one zero, their energies agreed within 0.13 meV per atom in nine of ten, but about one magnetic run in fifty ended in another state."}, "notes": ["A learned potential took the relaxation's first steps, and DFT finished it. No distortion of lower symmetry was looked for, except any that an order of spins or orbitals brings, so the crystal may be unstable against one.", "The values with spin–orbit coupling rest on a further run, with no atom moved. All the others leave it out.", "The hull is built from a list of measured and predicted phases of these elements, in the same method. Most of those were relaxed by a learned potential and then loosely by DFT, which in a few left the potential's cell as it was.", "The states at the Fermi level are averaged over about 0.1 eV.", "A label such as Mg1 counts that element's sites, in the structure's order.", "The formation energy is relative to bcc Ba, hcp Mg and grey Sn.", "Our list of phases has no other structure of this formula, so none was compared.", "r²SCAN puts grey tin, the reference for Sn, about 0.1 eV per atom too far below white tin, the metal (against the real difference in Mehl et al., arXiv:2010.07168). So a metal's formation energy can be about 0.1 eV too high for each Sn atom, as our fit to measured intermetallics also finds, with a wide scatter. That changes its energy above the hull only where elemental Sn is a competing phase."], "values": {"formation_energy_eV_per_atom": -0.208, "energy_above_hull_meV_per_atom": 138, "cohesive_energy_eV_per_atom": 2.66, "band_gap_eV": 0.0, "states_at_fermi_level_per_eV_per_atom": 0.45, "unenhanced_sommerfeld_coefficient_mJ_per_K2_per_mol_of_atoms": 1.07, "density_g_per_cm3": 4.94, "volume_Å3_per_atom": 25.73, "magnetic_order": "none", "formation_energy_with_spin_orbit_eV_per_atom": -0.208, "band_gap_with_spin_orbit_eV": 0.0, "states_at_fermi_level_with_spin_orbit_per_eV_per_atom": 0.45, "dimensions_of_bonding": 3, "is_polar": false, "nearest_neighbours_Å": {"Sn–Sn": 2.86, "Mg–Sn": 2.96, "Ba–Sn": 3.35}, "neighbours": {"Ba": "8 Sn (2 at 3.35, 2 at 3.55 and 4 at 3.59 Å)", "Mg1": "6 Sn (2 at 2.98, 2 at 3.13 and 2 at 3.22 Å) and 4 Mg at 3.21 Å", "Mg2": "6 Sn (2 at 2.96, 2 at 3.04 and 2 at 3.34 Å) and 4 Mg (2 at 3.13 and 2 at 3.21 Å)", "Sn1": "1 Sn at 2.86 Å, 6 Mg (2 at 3.22 and 4 at 3.34 Å) and 1 Ba at 3.35 Å", "Sn2": "6 Mg (4 at 2.96 and 2 at 2.98 Å), 1 Ba at 3.55 Å and 2 Sn at 3.61 Å", "Sn3": "6 Mg (4 at 3.04 and 2 at 3.13 Å), 3 Sn (1 at 3.51 and 2 at 3.61 Å) and 2 Ba at 3.59 Å"}, "shortest_distances_of_other_pairs_Å": {"Ba–Mg": 3.99}, "lowest_mixture_of_other_formulas": [{"formula": "BaMg4Sn3", "space_group": "P4/mmm", "share_of_atoms": 0.615, "formation_energy_eV_per_atom": -0.464, "structure_is_by_analogy": true}, {"formula": "Mg2Sn", "space_group": "Fm-3m", "share_of_atoms": 0.231, "formation_energy_eV_per_atom": -0.26, "structure_is_from": "the Materials Project"}, {"formula": "Sn", "share_of_atoms": 0.154}], "energy_above_that_mixture_meV_per_atom": 138}, "structure": {"cell": {"a": 6.268, "b": 9.557, "c": 11.165}, "sites": [["Ba", "2a", 0, 0, 0], ["Mg", "4h", 0, 0.2285, 0.5], ["Mg", "8k", 0.25, 0.25, 0.25], ["Sn", "4g", 0, 0.3501, 0], ["Sn", "4i", 0, 0, 0.3178], ["Sn", "4j", 0.5, 0, 0.1571]], "relaxed_in": "r²SCAN", "before_relaxation": {"source": "a calculated one from the Alexandria database", "space_group": "Immm", "cell": {"a": 6.354, "b": 9.712, "c": 10.954}, "sites": [["Ba", "2a", 0, 0, 0], ["Mg", "4h", 0, 0.249, 0.5], ["Mg", "8k", 0.25, 0.25, 0.25], ["Sn", "4g", 0, 0.3502, 0], ["Sn", "4i", 0, 0, 0.3384], ["Sn", "4j", 0.5, 0, 0.1643]]}}, "notes_on_the_results": {"notes": ["No lower state came from starting with parallel or opposed spins."]}, "run_times": {"relaxation_and_ground_state": ["The learned potential PET-MAD, first guess at the structure, which DFT may not use (13 atoms): 9 s on 4 vCPUs (AMD EPYC).", "r²SCAN single point, 7 runs (13 atoms): from 19 s (96 k-points, light settings) to 82 s (96 k-points, spin-polarised, light settings) on 4 vCPUs (Intel Xeon), summing to 5.5 min.", "r²SCAN single point, 3 runs: from 11 s (13 atoms, 288 k-points) to 19 s (26 atoms, 48 k-points, spin-polarised, light settings) on 16 vCPUs (Intel Xeon), summing to 48 s.", "r²SCAN relaxation, 2 runs (13 atoms, 6 steps): 17 s (144 k-points) and 31 s (288 k-points) on 16 vCPUs (Intel Xeon).", "r²SCAN single point with band energies (13 atoms, 144 k-points, bands at 137 k-points): 21 s on 16 vCPUs (Intel Xeon).", "r²SCAN single point with density of states (13 atoms, 75 k-points, 600-point k-mesh for the density of states): 21 s on 16 vCPUs (Intel Xeon).", "r²SCAN+SOC single point with density of states (13 atoms, 75 k-points, 600-point k-mesh for the density of states): 51 s on 16 vCPUs (Intel Xeon).", "Together these used 73 vCPU-minutes."]}}